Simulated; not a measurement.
{"formula": "Li3Tl(NO3)4", "space_group": "R32", "property": "band gap", "method": {"name": "HSE06, without phonons or spin–orbit coupling, but for the values that name the coupling", "program": "dft", "known_error": "In our tests on crystals other than halides to which it gave 4 to 6 eV, HSE06 missed 14 measured band gaps by 0.4 eV on average, nearly always too narrow, and 28 edges of absorption by as much, either way."}, "notes": ["The nitrate ion also absorbs light near 4.1 eV, by an excitation within the ion, which a band gap leaves out (in water at 303 nm: Holliman et al., 2017, Sci. Rep. 7, 11105).", "The change that spin–orbit coupling makes to the gap is from HSE06 made self-consistent with it.", "Coordinates of k are in the reciprocal axes of the conventional cell."], "structure": {"cell": {"a": 9.782, "c": 8.291}, "sites": [["Li", "9d", 0.538, 0, 0], ["Tl", "3a", 0, 0, 0], ["N", "3b", 0, 0, 0.5], ["N", "9e", 0.4577, 0, 0.5], ["O", "9e", 0.5866, 0, 0.5], ["O", "9e", 0.8718, 0, 0.5], ["O", "18f", 0.0004, 0.2113, 0.7937]], "relaxed_in": "r²SCAN", "starting_structure": "a calculated one from the Alexandria database"}, "values": {"band_gap_eV": 4.47, "gap_type": "indirect", "valence_top_at": "zone-boundary point k = (0.5, 0, 0.5)", "conduction_bottom_at": "zone-boundary point k = (0.5, 0.5, 0)", "least_direct_gap_eV": 4.51, "least_direct_gap_at": "zone-boundary point k = (0.5, 0, 0.5)", "band_gap_with_spin_orbit_eV": 4.4, "least_direct_gap_with_spin_orbit_eV": 4.44}, "ground_state": {"method": "r²SCAN", "program": "dft", "energy_above_hull_meV_per_atom": 38, "band_gap_eV": 3.42, "band_gap_with_spin_orbit_eV": 3.37, "magnetic_order": "none"}, "run_times": {"this_property": ["HSE06 single point with band energies, 2 runs (20 atoms, 3×3×3 k-mesh): 14 s (bands at 3 k-points) and 42 s (bands at 5 k-points) on 16 vCPUs.", "HSE06+SOC single point with band energies (20 atoms, 3×3×3 k-mesh, bands at 3 k-points): 3.1 min on 16 vCPUs (AMD EPYC).", "Together these used 65 vCPU-minutes."]}}